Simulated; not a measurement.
{"formula": "PdAg3", "space_group": "Pm-3m", "property": "Bader charges", "method": {"name": "r²SCAN, with Bader's analysis of the density", "program": "our DFT code", "known_error": "In our tests on over 100 crystals, our DFT code's and VASP's mean charges of an element differed by 0.01 e in the median, and by about 0.3 e at most, in perchlorates, where our DFT code's match a calculation with all the electrons."}, "notes": ["A Bader charge is not an oxidation state: in a salt it's usually smaller, and in an alloy it also counts how the atoms share the space.", "Our own script averages the atoms' charges, and gives any maximum of the density on a bond between two like atoms of a non-metal or metalloid to those atoms.", "Electrons between the atoms, as in an electride, count as an atom's unless the density has a maximum there."], "structure": {"cell": {"a": 4.049}, "sites": [["Pd", "1a", 0, 0, 0], ["Ag", "3c", 0, 0.5, 0.5]], "relaxed_in": "r²SCAN", "starting_structure": "a calculated one from the Alexandria database"}, "values": {"mean_charges_e": {"Pd": -0.22, "Ag": 0.07}, "mean_basin_volumes_Å3": {"Pd": 17.3, "Ag": 16.4}}, "ground_state": {"method": "r²SCAN", "program": "our DFT code", "energy_above_hull_meV_per_atom": 0, "magnetic_order": "none"}, "run_times": {"this_property": ["Our DFT code, r²SCAN single point with Bader charges (4 atoms, 3,456 k-points): 9 s on 4 vCPUs (AMD EPYC)."]}}